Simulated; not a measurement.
{"formula": "ScCoIn5", "space_group": "P4/mmm", "property": "orbital make-up of the electronic states", "method": {"name": "r²SCAN, with Löwdin's projections of the states", "program": "our DFT code", "known_error": "In our tests on 61 crystals, our DFT code and VASP agreed within 0.05 eV on a centre and 1 point on a share nine times in ten, but another choice of orbitals often changes a share by 10 to 60% of itself, and typically moves a centre by 0.1 eV, or by 0.3 for an early metal's d and 0.7 for a metal's p."}, "notes": ["Our DFT code projects the states on free atoms' orbitals, made orthogonal by Löwdin's method, and our own script averages over energy, so counts and shares are approximate.", "A shell's centre is the mean energy of the middle 80% of its filled states, over all its element's atoms, and its marks are the means around their 10% and 90% points. Its count includes its share of the bonds, so a formally empty shell has one too.", "Energies are from the Fermi level, and states are counted down to −12 eV, or −17 for Sc 3d, In 5s and In 5p. A shell may have gaps between its marks, so its centre is a mean and needn't be a level. Weight in a distant band can pull a mark far out, and the centre too.", "Densities of states are of both spins, and are converged to about 5%, except beside narrow peaks and in dips. Those at the Fermi level are averaged over about 0.1 eV, so beside a steep edge they take in its tail.", "The rest of the states lies in shells that aren't named, such as most elements' outer s, or in no orbital, as between the atoms. Most metals' empty p shells aren't projected on, so their neighbours' counts and shares take in part of that weight.", "The d shell of Sc is wide enough to take in part of the neighbours' states, so its weight in the filled states and at the Fermi level can be too high.", "These states are calculated without spin–orbit coupling, which would split In 5p.", "The remaining notes are on the crystal's structure and ground state.", "r²SCAN puts the magnetic metals Cr, Fe and Co too low in energy beside many of their compounds, so one that has been made can seem unstable, most of all where that element is among its competing phases."], "structure": {"cell": {"a": 4.482, "c": 7.296}, "sites": [["Sc", "1a", 0, 0, 0], ["Co", "1b", 0, 0, 0.5], ["In", "1c", 0.5, 0.5, 0], ["In", "4i", 0, 0.5, 0.3019]], "relaxed_in": "r²SCAN", "starting_structure": "a calculated one from the Alexandria database"}, "values": {"filled_shells": {"Sc 3d": {"electrons_per_atom": 2.0, "centre_eV": -1.88, "lower_mark_eV": -5.4, "upper_mark_eV": -0.4}, "Co 3d": {"electrons_per_atom": 8.1, "centre_eV": -1.37, "lower_mark_eV": -2.6, "upper_mark_eV": -0.6}, "In 5s": {"electrons_per_atom": 1.1, "centre_eV": -5.97, "lower_mark_eV": -9.2, "upper_mark_eV": -2.4}, "In 5p": {"electrons_per_atom": 2.1, "centre_eV": -3.61, "lower_mark_eV": -7.9, "upper_mark_eV": -0.9}}, "states_at_the_fermi_level_per_eV_per_atom": 0.36, "mean_states_per_eV_per_atom_in_ranges_from_the_fermi_level": {"−1.5 to 0 eV": 0.78, "−0.3 to 0 eV": 0.38, "0 to 0.3 eV": 0.33, "0 to 1.5 eV": 0.54}, "shares_at_the_fermi_level_percent": {"In 5p": 37, "Co 3d": 30, "Sc 3d": 22, "In 5s": 7, "the rest": 3}, "states_at_the_fermi_level_per_eV_per_atom_of_its_element": {"Sc 3d": 0.56, "Co 3d": 0.76, "In 5s": 0.035, "In 5p": 0.19}}, "ground_state": {"method": "r²SCAN", "program": "our DFT code", "energy_above_hull_meV_per_atom": 2, "magnetic_order": "none"}, "notes_on_the_results": {"notes": ["Within 1.5 eV of the Fermi level the density of states, per eV and atom and averaged over about 0.1 eV, is highest (1.75) at −1.05 eV. It stays above half of that from −1.28 to −0.88 eV. Within 1.5 eV of the Fermi level it is lowest (0.33) at +0.15 eV."]}, "run_times": {"this_property": ["Our DFT code, r²SCAN single point with density of states (7 atoms, 320 k-points, 2,025-point k-mesh for the density of states): 37 s on 4 vCPUs (AMD EPYC)."]}}